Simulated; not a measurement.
{"formula": "EuCo2Ga3", "space_group": "Cmcm", "property": "magnetic ordering temperature, exchange couplings and magnons", "method": {"name": "r²SCAN+U (U = 5.4 eV on Eu) linear response, with a classical Monte Carlo", "program": "The DFT code and UppASD 6.0.2"}, "notes": ["These values belong to the calculated collinear order, which may well not be the real one, and another order would have others.", "The spins are turned slightly, with all the electrons free to relax, and the energy is mapped on E = −Σ J e·e over pairs of unit vectors, so a positive J favours parallel spins.", "The Curie–Weiss temperature is much rougher than an ordering temperature, and can have the wrong sign where couplings compete.", "A coupling's neighbours are the number of such pairs that an atom of its first site has, on average.", "The remaining notes are on the crystal's structure and ground state.", "r²SCAN puts Eu's filled 4f levels too high, which narrows the gap of a compound of divalent Eu or closes it, and its volume can be 5% too small. r²SCAN puts the magnetic metals Cr, Fe and Co too low in energy beside many of their compounds, so one that has been made can seem unstable, most of all where that element is among its competing phases.", "r²SCAN can give a metal moments that are too large, or that the real one lacks, and can choose the wrong order."], "caution": "Some of these results are doubtful; see the notes after them.", "values": {"neel_temperature_K": 439, "mean_field_temperature_K": 951, "curie_weiss_temperature_K": 101, "model_keeps_the_order": true, "magnon_bandwidth_meV": 702, "fastest_magnon_speed_km_per_s": 7.3, "slowest_magnon_speed_km_per_s": 3.7, "mean_spins_with_what_they_induce_μB": {"Eu": 7.18, "Co": 1.42}, "chief_couplings": [{"pair": "Co–Co", "distance_Å": 2.48, "neighbours": 2, "spins": "parallel", "J_meV": 102.3}, {"pair": "Co–Co", "distance_Å": 4.11, "neighbours": 2, "spins": "opposed", "J_meV": -22.6}, {"pair": "Co–Co", "distance_Å": 4.19, "neighbours": 1, "spins": "parallel", "J_meV": -7.8}, {"pair": "Co–Co", "distance_Å": 4.8, "neighbours": 4, "spins": "opposed", "J_meV": 12.1}, {"pair": "Co–Co", "distance_Å": 4.87, "neighbours": 2, "spins": "parallel", "J_meV": 10.5}, {"pair": "Co–Co", "distance_Å": 5.85, "neighbours": 1, "spins": "parallel", "J_meV": 5.3}, {"pair": "Co–Co", "distance_Å": 6.44, "neighbours": 2, "spins": "opposed", "J_meV": -4.5}, {"pair": "Co–Co", "distance_Å": 6.44, "neighbours": 6, "spins": "opposed", "J_meV": -2.3}, {"pair": "Eu–Co", "distance_Å": 3.43, "neighbours": 4, "spins": "parallel", "J_meV": -1.3}, {"pair": "Eu–Co", "distance_Å": 3.66, "neighbours": 4, "spins": "opposed", "J_meV": -0.01}, {"pair": "Eu–Co", "distance_Å": 4.9, "neighbours": 4, "spins": "parallel", "J_meV": 5.5}, {"pair": "Eu–Eu", "distance_Å": 3.58, "neighbours": 2, "spins": "parallel", "J_meV": 4.9}]}, "structure": {"cell": {"a": 10.044, "b": 8.05, "c": 4.954}, "sites": [["Eu", "4c", 0, 0.1606, 0.25], ["Co", "8e", 0.2913, 0, 0], ["Ga", "4c", 0, 0.5614, 0.25], ["Ga", "8g", 0.1934, 0.7739, 0.25]], "relaxed_in": "r²SCAN", "starting_structure": "a measured one from the Crystallography Open Database"}, "ground_state": {"method": "r²SCAN", "program": "dft", "energy_above_hull_meV_per_atom": 3, "magnetic_order": "antiferromagnetic", "kind_of_order_is_decided_in_this_method": null}, "notes_on_the_results": {"notes": ["Europium's couplings are weak, so they can be sensitive to the PAW data, to the U, and to the orbitals on which that acts, which here are orthogonalised pseudo-atomic ones.", "In this calculation it is a metal.", "All of one atom's couplings add up to: Eu +28.0, Co +255 meV. In such a sum each counts as positive where it favours this order. The model fades them out between 12 and 24 Å, and each sum is of the faded ones, though the chief couplings are given whole. In the model, parallel spins lie 10 meV per spin above this order, with the structure held.", "In the model this order is stable against every small turn, so no spiral, canting or other order lies lower.", "The magnons are from linear spin-wave theory without anisotropy. The higher magnons would be broadened by the electrons' spin flips.", "The response is on a k-mesh of 216 points, with a smearing of 0.1 eV.", "A metal's distant couplings converge slowly. In our test on 142 metals of up to 16 atoms, by the force theorem, a k-mesh 1.5 times as fine, with the couplings faded out by 36 Å, changed the mean-field temperature by a median 1%. It changed those stiffnesses and magnon speeds that we would give as values by a median 3%, and one in ten by over 14%, and it reversed the order's stability against small turns in 9 of the metals.", "The remaining notes are on the crystal's structure and ground state.", "Whether the kind of order is decided isn't given, since it didn't pass our checks."]}, "run_times": {"this_property": ["r²SCAN+U single point (24 atoms, 54 k-points, spin-polarised, light settings): 16 s on 16 vCPUs (AMD EPYC).", "r²SCAN+U single point with exchange couplings (24 atoms, 216 k-points, spin-polarised): 20 min on 16 vCPUs (Intel Xeon).", "UppASD, classical Heisenberg Monte Carlo temperature scan with the model's ground state and spin waves (12 spins and 10,388 couplings per cell, supercells of some thousands of spins): 6.5 min on 4 vCPUs (AMD EPYC).", "Together these used 5.8 vCPU-hours."]}}